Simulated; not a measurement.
{"material": "amorphous Ta₆₁Nb₁₇Bi₁₁Ge₁₁ oxide", "family": "optical oxide films and glasses", "design": {"base": "Ta", "second": "Nb", "second_percent": 17, "third": "Ge", "third_percent": 11, "fourth": "Bi", "fourth_percent": 11}, "nominal_atomic_percent": {"Bi": 3.3, "Ge": 3.3, "Nb": 5.1, "O": 70.01, "Ta": 18.29}, "method": "The learned potential PET-MAD-S 1.6 cooled 6 melts of about 100 atoms (starting temperature 3900 to 4500 K) at 86 to 99 K/ps, with its pressure corrected to DFT's, to 45% of their starting temperature, and then to 300 K in a few ps. r²SCAN+rVV10 then relaxed each glass's atoms and volume at 0 K. Springs kept the hot anions from pairing. So fast a quench leaves more disorder than a real glass has, and the composition may really crystallise or unmix. VASP then calculated the cells in r²SCAN+rVV10 at one k-point, without spin. A cell counts as relaxed if no force is over 0.15 eV/Å. A learned potential proposes how the ions follow a strain or a field, and directions in which it slides are pinned. That can leave one cell's modulus a fifth too high. The moduli are Voigt's averages, an upper bound. Neighbours are counted within 1.32 times the cation's usual distance to its three nearest anions, and their means are over the cations. The mean bond length averages each kind of bond's median. The formation energy is from the elements' crystals and molecules, whose runs had their own cutoff and k-meshes, with no correction. The electrons' responses are plain r²SCAN's. The spectrum is of independent electrons on a finer mesh, with the empty bands raised by HSE06's shift. Tauc's line is fitted where α is 30,000 to 200,000 per cm, and no gap is given where it ends well below the cells' lowest transitions. The index is at 633 nm, from ε∞ in a finite field, with that spectrum's dispersion.", "check_against_measurements": {"summary": "Against measurements on dense films and bulk glasses of oxides and oxynitrides, this method's mean error, and its root-mean-square error in a change, were: density 1% low and 5% (45 cases); Young's modulus 18% low and 21% (29 cases); index 1% high and 3% (34 cases); dielectric constant κ 3% low and 37% (76 cases); Tauc gap 13% low and 23% (31 cases, and 1 with no value). Over amorphous materials of all sorts, they were 1% high and 2% for 50 bond lengths, and 1% high and 13% for 53 coordination numbers. No formation energy or thermal conductivity was compared.", "properties": {"density": {"bar": "met", "least_change_taken_as_resolved": "12%"}, "Young's modulus": {"bar": "missed, with an error in a change of 21% (23% among films), against a bar of 11% and 64% for predicting no change", "least_change_taken_as_resolved": "26%"}, "refractive index": {"bar": "missed, with an error in a change of 4.1% among films, against a bar of 3.5% and 19% for predicting no change", "least_change_taken_as_resolved": "7%"}, "dielectric constant κ": {"bar": "missed, with an error in a change of 37% (45% among films), against a bar of 15% and 90% for predicting no change", "least_change_taken_as_resolved": "57%"}, "Tauc gap": {"bar": "missed, with an error in a change of 23%, against a bar of 9% and 39% for predicting no change", "least_change_taken_as_resolved": "26%"}, "mean bond length": {"bar": "missed, with an error in a change of 2.7% among films, against a bar of 2% and 22% for predicting no change", "least_change_taken_as_resolved": "4%"}, "mean coordination number": {"bar": "missed, with an error in a change of 13% (15% among films), against a bar of 10% and 69% for predicting no change", "least_change_taken_as_resolved": "17%"}}}, "density_g_per_cm3": {"mean": 6.692, "standard_error": 0.071, "cells": 6}, "youngs_modulus_gpa": {"mean": 85.717, "standard_error": 5.905, "cells": 6}, "refractive_index": {"mean": 2.087, "standard_error": 0.018, "cells": 4}, "static_dielectric_constant": {"mean": 18.71, "standard_error": 0.882, "cells": 4}, "tauc_gap_ev": {"mean": 4.335, "standard_error": 0.039, "cells": 4}, "mean_coordination": {"mean": 5.461, "standard_error": 0.066, "cells": 6}, "mean_bond_length_angstrom": {"mean": 1.983, "standard_error": 0.006, "cells": 6}, "formation_energy_ev_per_atom": {"mean": -2.735, "standard_error": 0.008, "cells": 6}, "reuss_lower_bound_on_youngs_modulus_gpa": 80.538, "neighbours": {"Bi": {"O": {"number": 5.65, "median_distance_angstrom": 2.353}}, "Ge": {"O": {"number": 4.2, "median_distance_angstrom": 1.762}}, "Nb": {"O": {"number": 5.567, "median_distance_angstrom": 1.945}}, "O": {"Bi": {"number": 0.269, "median_distance_angstrom": 2.353}, "Ge": {"number": 0.2, "median_distance_angstrom": 1.762}, "Nb": {"number": 0.398, "median_distance_angstrom": 1.945}, "Ta": {"number": 1.474, "median_distance_angstrom": 1.956}}, "Ta": {"O": {"number": 5.627, "median_distance_angstrom": 1.956}}}, "spectrum": {"note": "Near and below the gap it includes the defect states that so fast a quench leaves.", "photon_energy_ev": [3.3, 3.8, 4.3, 4.8, 5.3, 5.8, 6.3, 6.8, 7.3], "epsilon_2": [0.0, 0.0, 0.065, 0.463, 1.772, 3.744, 5.341, 5.631, 5.442]}, "notes_on_the_results": {"remarks": ["HSE06's highest filled and lowest empty levels at Γ, which may be a defect's, lie 4.22, 4.21, 4.15, 4.17 eV apart in the cells. It puts the six levels on each side of the gap 1.01 eV further apart, on average, than r²SCAN does.", "Tauc's line is fitted to the cells' mean r²SCAN spectrum of independent electrons, raised by that much, where α is 30,000 to 200,000 cm⁻¹. α first reaches 10,000 cm⁻¹ at 4.50 eV and 100,000 cm⁻¹ at 5.10 eV.", "The cells' own indices are 2.053, 2.101, 2.063, 2.131, and those cells' mean density is 6.637 g/cm³."]}, "run_times": ["melt and quench on the learned potential PET-MAD-S 1.6 (with VASP's single points, to correct its pressure), 6 runs (97 to 103 atoms): 7,673 to 9,309 s each on 4 vCPUs (AMD EPYC).", "r²SCAN+rVV10 relaxation in VASP, 6 runs (97 to 103 atoms): 792 to 4,787 s each on 16 vCPUs (AMD EPYC, Intel Xeon).", "r²SCAN response to a field in VASP, 4 runs (97 to 103 atoms): 1,415 to 4,043 s each on 16 vCPUs (AMD EPYC, Intel Xeon).", "r²SCAN response to a field in VASP (again, by damped steps, as the Born charges had missed their sum rule), 2 runs (97 atoms): 2,419 to 2,564 s each on 16 vCPUs (Intel Xeon).", "r²SCAN+rVV10 force constants in VASP, 4 runs (97 to 103 atoms): 881 to 1,728 s each on 16 vCPUs (AMD EPYC, Intel Xeon).", "r²SCAN+rVV10 elastic constants in VASP, 6 runs (97 to 103 atoms): 1,582 to 2,483 s each on 16 vCPUs (AMD EPYC, Intel Xeon).", "HSE06 levels in VASP, 4 runs (97 to 103 atoms): 272 to 502 s each on 16 vCPUs (AMD EPYC, Intel Xeon).", "r²SCAN optical spectrum in VASP, 4 runs (97 to 103 atoms): 494 to 1,239 s each on 16 vCPUs (AMD EPYC, Intel Xeon)."]}